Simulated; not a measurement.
{"reaction": "[MoO(OH)₄]⁻ + H₂O + H⁺ + e⁻ ⇌ [Mo(OH)₅(H₂O)]⁻", "what": "Reduction of Mo(V) with only water's ligands, at a net charge of −1, to Mo(IV), with a proton for each electron", "about": "An equilibrium in water at 25 °C and infinite dilution, of the sort that decides what wet etches, cleans and polishes dissolve and keep in solution. A complex here has one central atom, and is given in its lowest form found, with whatever number of bound waters that has. Ions and ligands are crossed to fill series, so many of these species would really precipitate, polymerise or react further, or form too slowly to be seen, and none of that is considered.", "series": ["Reduction of M(V) with only water's ligands, at a net charge of −1, to M(IV), with a proton for each electron", "Reduction of Mo(V) with only water's ligands, at a net charge of q, to Mo(IV), with a proton for each electron"], "method": {"solvent": "There are two models of the water, both inside a continuum. The fuller one gives each solute 12 explicit outer waters, beyond any that are bound to its centre. The other has no outer waters. The continuum has no hydrogen bonds, and hydrates small or highly charged ions too weakly, so without outer waters a reaction that neutralises charge is often too favourable by many powers of ten.", "structures": "The learned potential OrbMol-v2, with a cheap continuum and corrections from DFT, searched the number of bound waters, the donors, the protons' places, the shape and the conformation. The lowest forms were then relaxed in B3LYP-D4 by PySCF, in C-PCM water with SMD's radii, with def2-SVP on H to F, def2-TZVP on heavier atoms (less the main groups' f functions), and diffuse functions on N, chalcogens and halogens. They were ranked by their free energy in ωB97M-V, the main method, less 8 kJ/mol for each bound water, which is our estimate of its gain from outer waters. The lowest was given outer waters, as were any close second and any likely form with one or two more bound waters, which may last only among outer ones. The lowest of those was then taken, by that method and the potential's vibrations, or by DFT's own where those were in doubt. It's used in every method. The model with no outer waters uses the form from which that cluster was begun, which needn't be its own lowest. Except under its clusters, a species is described below as it is with no outer waters.", "outer_waters": "The learned potential searched about 250 arrangements of the outer waters on that form, and B3LYP-D4 relaxed the whole of the likeliest cluster in which the solute keeps its protons and ligands. Its vibrations are from one-sided differences of DFT's forces, less the potential's estimate of their anharmonic error. A solute X has the chemical potential of X(H₂O)₁₂, less that of (H₂O)₁₂ at a twelfth of the liquid's concentration. One minimum so stands for the liquid's many arrangements. Bound waters may come off as it relaxes, which leaves more than 12 outer ones, and those further ones are subtracted at water's own chemical potential. The solute's conformation isn't searched again among the waters, so it may keep an inner hydrogen bond that they would really open. A free ligand, or an ion with only water's ligands, usually has the mean of two or three independent searches. Any CCSD(T) value with outer waters is ωB97M-V's, plus what CCSD(T) changes in the reaction without them, in which each proton is for this counted as H₃O⁺ less H₂O. There is none if a species has another form among the waters.", "free_energies": "All methods share the terms for nuclear motion: a rigid rotor with B3LYP-D4's unscaled harmonic vibrations, from differences of its forces, with Grimme's free-rotor entropy for modes under about 100 cm⁻¹. Small imaginary wavenumbers, which waters' nearly free turns often give, count as real. The terms include the spin's multiplicity and the symmetry number, which for a complex and its clusters is that of its donors on the nearest ideal polyhedron, halved if it's chiral and its ligand isn't. A linear complex has the whole molecule's, if that is larger. Other forms, conformers and orbital degeneracy aren't counted. Solutes are at 1 mol/L, and water is the pure liquid.", "stand_ins": "So it searched again, with a closed-shell element standing in for the centre, for the forms and outer waters of [MoO(OH)₄]⁻, and for the forms and outer waters of [Mo(OH)₅(H₂O)]⁻. DFT relaxed both results with the real element, and the second was taken if it was clearly lower or a new form.", "energies": "Final energies are single points by PySCF, in the def2-TZVPD basis with density fitting, in SMD's continuum of water at 25 °C, with SMD18's radii for Br and I and at least 2 Å for each metal. Elements past Kr have def2's scalar-relativistic core potentials, and there is no other relativity, no spin–orbit coupling and no counterpoise correction. The second continuum is C-PCM, with 1.2 times the van der Waals radii (1.32 Å for H, and at least 2.4 Å for metals) and no surface tensions. The values in a vacuum are on the same structures. There most ions with two or more negative charges don't bind their last electrons, which only the basis holds in. Open shells are unrestricted. Several fillings of the centre's open shell were tried where its levels lie close.", "water": "With outer waters, a water molecule's chemical potential is the step from (H₂O)₁₂ to (H₂O)₁₃, by the means of about 16 searches of each. Without them, it's that of one molecule in the continuum, at 55.34 mol/L.", "electrons": "The electron is at the standard hydrogen electrode, with H₂ gas at 1 bar calculated in the same method.", "properties": "Charges, spins and Wiberg's bond orders are of ωB97M-V's orbitals in SMD, in intrinsic atomic orbitals that are built on the free atoms' Hartree–Fock orbitals. The frontier levels are that calculation's too, where the lowest empty one is often a diffuse state, and the dipole is about the centre of mass.", "tests": "Of 464 species that were searched again with twice the starts, 13 came out over 14 kJ/mol lower with outer waters, which is 2.5 powers of ten in a constant, and 13 as much higher. The largest fall was 25 kJ/mol. Of 925 searches of outer waters on ions that had several, 1 ended over 25 kJ/mol above their middle one, or the lower of two. Such a stray is left out, but wouldn't be noticed in a complex with a ligand, which nearly always has only one. In 189 reactions with no outer waters, ωB97M-V/def2-QZVPPD was 2.9 kJ/mol from the main method on average (4.2% of their free energies' mean size). In 189 reactions with no outer waters, ωB97M-V by Psi4 was 0.9 kJ/mol from the main method on average (1.3% of their free energies' mean size).", "runs": "The runs below include those on rival forms, whose warnings needn't apply to the forms that are used."}, "results": [{"model": "with 12 outer waters", "equation": "[MoO(OH)₄]⁻ + H₂O + H⁺ + e⁻ ⇌ [Mo(OH)₅(H₂O)]⁻", "known_error": "Against 76 potentials that were measured, or follow from measured constants, ωB97M-V's values with 12 outer waters were 0.20 V off on average (34% of their mean size), with a mean error of +0.12. The other methods' average misses were: PBE0-D3(BJ) 0.19, r²SCAN-D4 0.31, CCSD(T) 0.08 (on 12). Between like-charged cases that differ only in the ion or the ligand, the 104 changes were off by 35% of their measured mean size, and 96% of the 83 of 0.2 V or more had the right sign. Within one oxidation state, the 46 changes were off by 14% of their measured mean size, and 100% of the 35 of 0.2 V or more had the right sign. The check of ωB97M-V, whose marks were 0.3 V, 50% and 85%, was passed. For the 6 with this case's charges, the mean error was +0.17, with a standard deviation of 0.39. For the 47 with only water's ligands, the mean error was +0.14, with a standard deviation of 0.27. Too few have this ion to give an error for those.", "scatter": "Independent searches of one solute's outer waters scatter by about 6 kJ/mol, which here is a standard deviation of about 0.05 in the value.", "standard potential against the hydrogen electrode, in V": {"ωB97M-V": -0.38, "PBE0-D3(BJ)": -0.55, "r²SCAN-D4": -0.76}, "agreement": "The 3 methods agree in sign, and span 0.38, or 100% of ωB97M-V's value. They share the structures and the model of the water, whose errors aren't in that spread."}, {"model": "with no outer waters", "equation": "[MoO(OH)₄]⁻ + H₂O + H⁺ + e⁻ ⇌ [Mo(OH)₅(H₂O)]⁻", "known_error": "Against 76 potentials that were measured, or follow from measured constants, ωB97M-V's values with no outer waters were 0.47 V off on average (83% of their mean size), with a mean error of +0.43. The other methods' average misses were: PBE0-D3(BJ) 0.36, r²SCAN-D4 0.27, LC-ωPBE-D3(BJ) 0.44, CCSD(T) 0.29 (on 12). Between like-charged cases that differ only in the ion or the ligand, the 104 changes were off by 29% of their measured mean size, and 99% of the 83 of 0.2 V or more had the right sign. Within one oxidation state, the 46 changes were off by 18% of their measured mean size, and 100% of the 35 of 0.2 V or more had the right sign. The check of ωB97M-V, whose marks were 0.3 V, 50% and 85%, was missed. For the 6 with this case's charges, the mean error was +0.29, with a standard deviation of 0.45. For the 47 with only water's ligands, the mean error was +0.43, with a standard deviation of 0.37. Too few have this ion to give an error for those.", "standard potential against the hydrogen electrode, in V": {"ωB97M-V": -0.77, "PBE0-D3(BJ)": -0.95, "r²SCAN-D4": -1.16, "LC-ωPBE-D3(BJ)": -0.76}, "agreement": "The 4 methods agree in sign, and span 0.40, or 52% of ωB97M-V's value. They share the structures and the model of the water, whose errors aren't in that spread.", "in_another_continuum": {"ωB97M-V in C-PCM": -0.85}}], "change_per_unit_of_pH_V": -0.059, "free_energy's_parts_kJ_per_mol, with H₂ as the reductant": {"ωB97M-V energy in a vacuum": 72.4, "ωB97M-V SMD solvation": -46.7, "B3LYP-D4 nuclear motion, with spin and symmetry": 48.6, "total with no outer waters": 74.2, "ωB97M-V change to the model with outer waters": -37.2, "total with 12 outer waters": 37.0}, "species": [{"species": "[MoO(OH)₄]⁻", "spin": "doublet", "spins_tried": ["doublet"], "ωB97M-V_⟨S²⟩": 0.755, "coordination_number": 5, "shape": "distorted square pyramidal", "bonds_to_the_centre": [{"donor": "O", "B3LYP-D4_lengths_Å": [1.706], "ωB97M-V_bond_orders": [1.7]}, {"donor": "OH", "B3LYP-D4_lengths_Å": [1.979, 1.979, 1.979, 1.979], "ωB97M-V_bond_orders": [0.65, 0.65, 0.65, 0.65]}], "ωB97M-V_charges_e": {"Mo": 1.82, "OH, on average": -0.53, "O": -0.7}, "ωB97M-V_spin_on_the_centre": 0.99, "most_positive_proton": {"on": "O", "ωB97M-V_charge_e": 0.385, "B3LYP-D4_bond_length_Å": 0.971}, "ωB97M-V_levels_eV": {"highest filled": -8.489, "lowest empty": 0.633}, "ωB97M-V_dipole_D": 1.46, "ωB97M-V_SMD_solvation_energy_kJ_per_mol": -274.1, "B3LYP-D4_zero_point_energy_kJ_per_mol": 145.7, "symmetry_number": 4, "searched": {"relaxations by the learned potential": 528, "constitutions ranked by DFT": 23, "forms that DFT began to relax": 13}, "B3LYP-D4_harmonic_wavenumbers_cm⁻¹": "95 219 221 222 246 268 269 336 359 363 411 513 548 549 602 767 783 786 792 939 3766 3766 3766 3768", "B3LYP-D4_atoms_Å": "Mo 0.000 0.000 0.000; O 1.758 -0.358 -0.836; O -1.641 -0.905 0.635; O -0.155 1.678 0.267; O 0.825 -0.828 1.598; O -0.708 -0.428 -1.798; H 2.455 -0.536 -0.184; H -2.311 -1.002 -0.060; H 0.168 -1.140 2.241; H -0.027 -0.386 -2.488", "its_clusters_with_outer_waters": [{"hydrogen_bonds_given_to_the_outer_waters": 4, "hydrogen_bonds_taken_from_them": 8, "ωB97M-V_charge_on_them_e": -0.32, "B3LYP-D4_bonds_to_the_centre_Å": {"O": [1.7], "OH": [1.962, 1.981, 1.996, 2.0]}, "ωB97M-V_chemical_potential_less_that_with_no_outer_waters_kJ_per_mol": 2.0}, {"hydrogen_bonds_given_to_the_outer_waters": 4, "hydrogen_bonds_taken_from_them": 8, "ωB97M-V_charge_on_them_e": -0.37, "B3LYP-D4_bonds_to_the_centre_Å": {"O": [1.692], "OH": [1.979, 1.994, 1.995, 1.996]}, "ωB97M-V_chemical_potential_less_that_with_no_outer_waters_kJ_per_mol": -3.8}, {"hydrogen_bonds_given_to_the_outer_waters": 4, "hydrogen_bonds_taken_from_them": 7, "ωB97M-V_charge_on_them_e": -0.32, "B3LYP-D4_bonds_to_the_centre_Å": {"O": [1.696], "OH": [1.966, 1.984, 1.996, 1.997]}, "ωB97M-V_chemical_potential_less_that_with_no_outer_waters_kJ_per_mol": -0.1}], "the_first_cluster's_B3LYP-D4_atoms_Å": "Mo 0.000 0.000 0.000; O 1.951 0.377 -0.229; O -1.253 -1.398 0.634; O -0.879 1.382 -0.456; O 0.450 0.159 1.939; O 0.234 -1.139 -1.580; H 2.309 0.908 0.507; H -1.782 -1.872 -0.050; H -0.227 -0.203 2.546; H 1.047 -1.036 -2.132; O 3.168 1.322 -2.432; H 4.094 1.472 -2.190; H 2.725 1.028 -1.592; O -2.731 -2.921 -1.206; H -3.261 -3.573 -0.723; H -1.904 -3.399 -1.462; O 2.443 -1.222 -3.280; H 3.004 -1.879 -2.808; H 2.846 -0.346 -3.087; O 2.939 -2.113 0.516; H 3.016 -1.933 1.482; H 2.646 -1.244 0.152; O 0.566 -3.552 1.029; H -0.115 -2.847 0.940; H 1.403 -3.091 0.786; O 2.530 -1.289 3.142; H 1.851 -0.714 2.718; H 1.996 -2.026 3.508; O -1.516 -1.450 3.337; H -0.851 -2.120 3.600; H -1.583 -1.551 2.357; O 0.627 -3.290 3.737; H 0.647 -4.119 4.238; H 0.621 -3.546 2.779; O 3.878 -3.151 -1.839; H 4.841 -3.079 -1.921; H 3.676 -2.858 -0.920; O 2.193 2.186 2.068; H 2.699 2.323 2.882; H 1.520 1.489 2.271; O -0.181 -3.795 -1.760; H -0.002 -2.816 -1.753; H 0.104 -4.055 -0.863; O 0.610 3.804 0.395; H 0.052 3.084 0.047; H 1.207 3.345 1.023"}, {"species": "[Mo(OH)₅(H₂O)]⁻", "spin": "triplet", "spins_tried": ["triplet", "singlet"], "ωB97M-V_⟨S²⟩": 2.009, "coordination_number": 6, "shape": "distorted octahedral", "opposite_each_other": ["H₂O and OH", "OH and OH", "OH and OH"], "bonds_to_the_centre": [{"donor": "OH", "B3LYP-D4_lengths_Å": [1.937, 1.978, 1.981, 2.072, 2.077], "ωB97M-V_bond_orders": [0.8, 0.7, 0.69, 0.53, 0.52]}, {"donor": "H₂O", "B3LYP-D4_lengths_Å": [2.343], "ωB97M-V_bond_orders": [0.21]}], "ωB97M-V_charges_e": {"Mo": 1.68, "OH, on average": -0.56, "H₂O": 0.12}, "ωB97M-V_spin_on_the_centre": 1.85, "most_positive_proton": {"on": "O", "ωB97M-V_charge_e": 0.427, "B3LYP-D4_bond_length_Å": 0.971}, "ωB97M-V_levels_eV": {"highest filled": -7.545, "lowest empty": 0.744}, "ωB97M-V_dipole_D": 8.46, "ωB97M-V_SMD_solvation_energy_kJ_per_mol": -351.6, "B3LYP-D4_zero_point_energy_kJ_per_mol": 231.7, "symmetry_number": 4, "searched": {"relaxations by the learned potential": 1177, "constitutions ranked by DFT": 54, "forms that DFT began to relax": 36}, "other_forms": [{"form": "[Mo(OH)₅]⁻", "spin": "triplet", "shape": "trigonal bipyramidal", "donors": {"OH": 5}, "free_energy_above_it_with_no_outer_waters_kJ_per_mol": {"ωB97M-V": -12.1, "PBE0-D3(BJ)": -18.9, "r²SCAN-D4": -12.2, "LC-ωPBE-D3(BJ)": -15.7}}, {"form": "[MoO(OH)₃(H₂O)]⁻", "spin": "singlet", "shape": "trigonal bipyramidal", "donors": {"H₂O": 1, "OH": 3, "O": 1}, "free_energy_above_it_with_no_outer_waters_kJ_per_mol": {"ωB97M-V": 4.9, "PBE0-D3(BJ)": 14.5, "r²SCAN-D4": 30.6, "LC-ωPBE-D3(BJ)": 22.4}}], "B3LYP-D4_harmonic_wavenumbers_cm⁻¹": "97 125 135 154 158 164 190 201 211 213 224 226 254 351 402 427 445 447 472 517 550 566 607 680 690 739 747 769 1553 3742 3744 3757 3758 3794 3798 3826", "B3LYP-D4_atoms_Å": "Mo 0.000 0.000 0.000; O -2.049 -0.206 0.227; O 2.050 0.256 -0.208; O 0.073 0.282 1.915; O -0.301 -0.376 -2.293; O 0.304 -1.951 -0.164; O -0.184 1.834 -0.720; H -0.512 -2.457 -0.306; H 0.667 2.266 -0.896; H 0.974 0.431 2.248; H 0.246 -1.097 -2.645; H -2.515 -0.335 -0.611; H 2.541 -0.574 -0.111; H -0.087 0.407 -2.827", "forms_compared_with_outer_waters": {"about": "Each is from its own search, and as DFT left it. Their free energies are by ωB97M-V and the learned potential's vibrations, and are unsure by about 10 kJ/mol. ", "forms": [{"form": "[Mo(OH)₅(H₂O)]⁻", "spin": "triplet", "shape": "octahedral", "donors": {"OH": 5, "H₂O": 1}, "free_energy_kJ_per_mol": 0}, {"form": "[Mo(OH)₅]⁻", "spin": "triplet", "shape": "trigonal bipyramidal", "donors": {"OH": 5}, "free_energy_kJ_per_mol": 11}]}, "its_clusters_with_outer_waters": [{"hydrogen_bonds_given_to_the_outer_waters": 6, "hydrogen_bonds_taken_from_them": 7, "ωB97M-V_charge_on_them_e": -0.31, "B3LYP-D4_bonds_to_the_centre_Å": {"OH": [1.937, 1.973, 2.006, 2.079, 2.107], "H₂O": [2.242]}, "ωB97M-V_chemical_potential_less_that_with_no_outer_waters_kJ_per_mol": -27.1}, {"hydrogen_bonds_given_to_the_outer_waters": 5, "hydrogen_bonds_taken_from_them": 7, "ωB97M-V_charge_on_them_e": -0.35, "B3LYP-D4_bonds_to_the_centre_Å": {"OH": [1.942, 1.985, 1.997, 2.064, 2.106], "H₂O": [2.241]}, "ωB97M-V_chemical_potential_less_that_with_no_outer_waters_kJ_per_mol": -30.5}], "the_first_cluster's_B3LYP-D4_atoms_Å": "Mo 0.000 0.000 0.000; O -1.798 -0.006 1.044; O 1.816 0.003 -1.068; O 0.884 0.654 1.595; O -1.088 -0.816 -1.782; O 0.231 -1.963 0.347; O -0.541 1.678 -0.886; H -0.552 -2.372 0.773; H 0.077 2.001 -1.573; H 1.865 0.647 1.541; H -1.073 -1.777 -2.021; H -2.499 0.458 0.560; H 2.588 0.035 -0.475; H -1.059 -0.307 -2.636; O -0.982 0.494 -4.123; H -1.745 0.262 -4.674; H -0.203 0.066 -4.565; O 1.689 2.094 -2.700; H 1.853 1.314 -2.092; H 2.268 2.796 -2.369; O 3.293 -4.671 0.330; H 4.161 -4.535 -0.080; H 2.638 -4.382 -0.355; O 1.362 -3.689 -1.359; H 0.961 -3.060 -0.693; H 1.829 -3.082 -1.982; O 1.231 -0.698 -5.169; H 1.009 -1.452 -5.736; H 1.682 -1.093 -4.378; O 2.441 -2.475 1.858; H 1.630 -2.297 1.314; H 2.843 -3.265 1.433; O -1.117 -3.449 -2.509; H -0.214 -3.698 -2.193; H -1.076 -3.521 -3.475; O -2.259 -2.526 1.632; H -2.899 -2.888 1.001; H -2.209 -1.542 1.420; O -3.202 1.830 -1.268; H -3.418 1.052 -1.802; H -2.212 1.806 -1.186; O 3.592 -0.085 1.249; H 3.306 -0.993 1.527; H 4.363 0.136 1.792; O 2.422 -1.693 -2.933; H 3.386 -1.678 -3.020; H 2.203 -1.019 -2.201; O 0.783 -1.040 3.798; H 1.368 -1.723 3.424; H 0.721 -0.387 3.063"}], "run_times": ["a search by a learned potential (OrbMol-v2, with a cheap continuum), with single points by B3LYP-D4 in C-PCM water in PySCF, 4 runs (3 to 14 atoms): 18 to 251 s each on 8 vCPUs (AMD EPYC).", "relaxation of the likeliest forms by B3LYP-D4 in C-PCM water, in PySCF, 12 runs (10 to 14 atoms): 56 to 594 s each on 8 vCPUs (AMD EPYC, Intel Xeon).", "a search by a learned potential (OrbMol-v2, with a cheap continuum), with single points and forces by B3LYP-D4 in C-PCM water in PySCF, 4 runs (13 to 14 atoms): 153 to 305 s each on 8 vCPUs (AMD EPYC).", "a search by a learned potential (OrbMol-v2, with a cheap continuum and a closed-shell stand-in for the centre), with single points and forces by B3LYP-D4 in C-PCM water in PySCF, 6 runs (11 to 14 atoms): 77 to 200 s each on 8 vCPUs (AMD EPYC, Intel Xeon).", "relaxation of the likeliest forms by B3LYP-D4 in C-PCM water, in PySCF, 2 runs (3 to 11 atoms): 17 to 766 s each on 4 vCPUs (AMD EPYC).", "vibrations by B3LYP-D4 in C-PCM water, in PySCF, 6 runs (2 to 11 atoms): 5 to 375 s each on 4 vCPUs (AMD EPYC, Intel Xeon).", "def2-TZVPD single points in PySCF, in four functionals in SMD water, and in ωB97M-V also in C-PCM and a vacuum, 17 runs (2 to 14 atoms): 5 to 518 s each on 4 vCPUs (AMD EPYC, Intel Xeon).", "a search for forms with more bound waters by a learned potential (OrbMol-v2, with a cheap continuum), with single points by B3LYP-D4 in C-PCM water in PySCF (13 atoms): 40 s on 8 vCPUs (AMD EPYC).", "a search of outer waters by a learned potential (OrbMol-v2, with a cheap continuum), 7 runs (46 to 50 atoms): 443 to 1,020 s each on 32 vCPUs (AMD EPYC, Intel Xeon).", "relaxation with outer waters by B3LYP-D4 in C-PCM water, in PySCF, 14 runs (46 to 50 atoms): 899 to 1,829 s each on 16 vCPUs (AMD EPYC, Intel Xeon).", "a search of outer waters by a learned potential (OrbMol-v2, with a cheap continuum), with a closed-shell stand-in for the centre, 7 runs (46 to 50 atoms): 525 to 1,599 s each on 32 vCPUs (AMD EPYC, Intel Xeon).", "vibrations with outer waters by B3LYP-D4 in C-PCM water, in PySCF, 12 runs (46 to 50 atoms): 1,311 to 1,847 s each on 32 vCPUs (AMD EPYC, Intel Xeon).", "def2-TZVPD single points in PySCF, in three functionals in SMD water, 7 runs (46 to 50 atoms): 884 to 1,410 s each on 16 vCPUs (AMD EPYC, Intel Xeon).", "vibrations by B3LYP-D4 in C-PCM water, in PySCF (14 atoms): 239 s on 16 vCPUs (AMD EPYC).", "relaxation by B3LYP-D4 in C-PCM water, in PySCF (2 atoms): 17 s on 4 vCPUs (AMD EPYC)."]}